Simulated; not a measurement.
{"material": "Pd(111) on TaN(10−11) (ε-TaN structure)", "family": "metal films on ceramics with which they would react", "design": {"metal": "Pd(111)", "substrate": "epsilon-TaN(10-11)"}, "interface": "Pd(111) on TaN(10−11) (ε-TaN structure)", "metal_structure": "fcc", "model": "A clean film on a clean face, at 0 K. It is strained to a common cell with at least six of its atoms to a layer, and never to a smaller one or a multiple of that, even where the two lattices match, so it usually meets the face at many different sites. The work of adhesion is the work to part them, or twice the metal's surface energy if that is less. The contact angle follows from it by the Young–Dupré equation.", "method": "r²SCAN+rVV10 with PAW at 450 eV, in the DFT code. The learned potential PET-MAD searched for the face's reconstruction and the film's placing, and DFT relaxed the lowest that it found, with the ceramic's lower half held and the film's outer layers rigid. There is no dipole correction. Each material's crystal and surface energy, and an insulator's band edges, were calculated once beforehand, and aren't among this design's timed runs.", "check_against_measurements": {"summary": "This method failed its check. On 45 pairs that would react, changes in the work of adhesion were 1.3 J/m² from those of liquid drops, mostly read at second hand, where 0.45 was allowed and predicting none gives 0.94. Under half of the large changes had the right sign. The drops' works were divided by 0.78, for temperature. A real drop lies on the products of its reaction, while this film lies on the unreacted crystal. The angle was not scored, and the height and any barrier are unchecked.", "properties": {}}, "work_of_adhesion_J_per_m2": 3.63, "work_to_part_J_per_m2": 3.63, "work_to_part_before_sides_relax_J_per_m2": 4.12, "work_to_part_by_PET_MAD_J_per_m2": 2.89, "given_back_as_sides_relax_J_per_m2": {"film": 0.2, "ceramic": 0.3}, "contact_angle_degrees": 23, "metal_surface_energy_J_per_m2": 1.89, "ceramic_surface_energy_mean_of_both_faces_J_per_m2": 2.94, "first_layer_above_highest_ceramic_atom_angstrom": 1.69, "first_layer_to_nearest_ceramic_atom": {"Pd–N": {"least_angstrom": 1.99, "mean_angstrom": 2.64, "film_atoms": 17, "film_atoms_near_the_least": 5, "near_means_within_angstrom": 0.35}, "Pd–Ta": {"least_angstrom": 2.46, "mean_angstrom": 2.72, "film_atoms": 17, "film_atoms_near_the_least": 11, "near_means_within_angstrom": 0.35}}, "in_the_top_angstrom_of_a_cell_of_the_bare_face": "2 N and 2 Ta", "area_angstrom2": 111.1, "film_principal_strains": [0.0586, -0.0589], "angle_as_laid_between_film_shortest_in_plane_bond_and_face_shortest_repeat_degrees": 12.9, "k_mesh": [3, 3, 1], "crystals": ["TaN is indexed in P-62m, with a = 5.189 Å, c = 2.904 Å, as DFT relaxed it. It started from the Crystallography Open Database's entry 2106407, which PET-MAD relaxed first."], "structure_relaxed_by_PET_MAD": {"cell_angstrom": [[-4.528, 9.338, 0.0], [-11.893, 0.0, 0.0], [0.0, 0.0, 28.597]], "elements": ["N", "N", "N", "N", "Ta", "Ta", "Ta", "Ta", "Ta", "Ta", "Ta", "Ta", "N", "N", "N", "N", "Ta", "Ta", "Ta", "Ta", "N", "N", "N", "N", "N", "N", "N", "N", "Ta", "Ta", "Ta", "Ta", "Ta", "Ta", "Ta", "Ta", "N", "N", "N", "N", "Ta", "Ta", "Ta", "Ta", "N", "N", "N", "N", "N", "N", "N", "N", "Ta", "Ta", "Ta", "Ta", "Ta", "Ta", "Ta", "Ta", "N", "N", "N", "N", "Ta", "Ta", "Ta", "Ta", "N", "N", "N", "N", "N", "N", "N", "N", "Ta", "Ta", "Ta", "Ta", "Ta", "Ta", "Ta", "Ta", "N", "N", "N", "N", "Ta", "Ta", "Ta", "Ta", "N", "N", "N", "N", "Pd", "Pd", "Pd", "Pd", "Pd", "Pd", "Pd", "Pd", "Pd", "Pd", "Pd", "Pd", "Pd", "Pd", "Pd", "Pd", "Pd", "Pd", "Pd", "Pd", "Pd", "Pd", "Pd", "Pd", "Pd", "Pd", "Pd", "Pd", "Pd", "Pd", "Pd", "Pd", "Pd", "Pd", "Pd", "Pd", "Pd", "Pd", "Pd", "Pd", "Pd", "Pd", "Pd", "Pd", "Pd", "Pd", "Pd", "Pd", "Pd", "Pd", "Pd", "Pd", "Pd", "Pd", "Pd", "Pd", "Pd", "Pd", "Pd", "Pd", "Pd", "Pd", "Pd", "Pd", "Pd", "Pd", "Pd", "Pd"], "positions_angstrom": [[-6.091, 1.719, 5.5], [-12.038, 1.719, 5.5], [-8.355, 6.388, 5.5], [-14.302, 6.388, 5.5], [-2.03, 1.857, 6.058], [-7.976, 1.857, 6.058], [-4.294, 6.526, 6.058], [-10.24, 6.526, 6.058], [-5.187, 3.248, 6.386], [-11.133, 3.248, 6.386], [-7.451, 7.917, 6.386], [-13.397, 7.917, 6.386], [-3.667, 0.445, 6.328], [-9.614, 0.445, 6.328], [-5.931, 5.114, 6.328], [-11.878, 5.114, 6.328], [-5.731, 0.069, 6.712], [-11.678, 0.069, 6.712], [-7.995, 4.738, 6.712], [-13.942, 4.738, 6.712], [-3.363, 3.021, 7.314], [-9.309, 3.021, 7.314], [-5.627, 7.69, 7.314], [-11.573, 7.69, 7.314], [-1.449, 1.048, 7.854], [-7.396, 1.048, 7.854], [-3.713, 5.717, 7.854], [-9.66, 5.717, 7.854], [-3.547, 1.164, 8.384], [-9.494, 1.164, 8.384], [-5.811, 5.833, 8.384], [-11.758, 5.833, 8.384], [-6.516, 2.621, 8.793], [-12.463, 2.621, 8.793], [-8.78, 7.29, 8.793], [-14.727, 7.29, 8.793], [-7.413, 4.442, 8.791], [-13.36, 4.442, 8.791], [-9.677, 9.111, 8.791], [-15.624, 9.111, 8.791], [-3.542, 4.046, 9.193], [-9.488, 4.046, 9.193], [-5.806, 8.715, 9.193], [-11.752, 8.715, 9.193], [-4.741, 2.336, 9.752], [-10.688, 2.336, 9.752], [-7.005, 7.005, 9.752], [-12.952, 7.005, 9.752], [-2.869, 0.379, 10.285], [-8.819, 0.38, 10.295], [-5.131, 5.045, 10.295], [-11.075, 5.05, 10.294], [-4.962, 0.486, 10.851], [-10.91, 0.482, 10.865], [-7.221, 5.145, 10.862], [-13.163, 5.151, 10.861], [-1.987, 1.921, 11.256], [-7.93, 1.911, 11.274], [-4.247, 6.59, 11.257], [-10.198, 6.589, 11.257], [-2.857, 3.739, 11.256], [-8.804, 3.725, 11.242], [-5.13, 8.406, 11.249], [-11.078, 8.408, 11.245], [-4.963, 3.373, 11.656], [-10.91, 3.364, 11.642], [-7.235, 8.032, 11.626], [-13.183, 8.033, 11.635], [-6.156, 1.666, 12.223], [-12.116, 1.665, 12.205], [-8.429, 6.32, 12.196], [-14.366, 6.327, 12.189], [-6.544, 4.415, 12.818], [-12.472, 4.429, 12.814], [-8.813, 9.062, 12.74], [-14.775, 9.066, 12.808], [-2.731, 4.434, 13.301], [-8.707, 4.427, 13.293], [-5.038, 9.091, 13.307], [-10.969, 9.091, 13.298], [-3.418, 1.288, 13.784], [-9.332, 1.285, 13.825], [-5.632, 5.996, 13.79], [-11.576, 5.975, 13.848], [-4.293, 3.068, 13.666], [-10.242, 3.038, 13.609], [-6.594, 7.723, 13.606], [-12.513, 7.719, 13.594], [-6.375, 2.695, 14.124], [-12.307, 2.709, 14.116], [-8.665, 7.378, 14.08], [-14.58, 7.37, 14.11], [-1.578, 1.047, 14.464], [-7.493, 1.009, 14.511], [-3.779, 5.711, 14.465], [-9.713, 5.689, 14.557], [-13.8, 11.438, 16.372], [-11.92, 9.334, 16.312], [-10.284, 7.052, 16.308], [-13.055, 14.081, 16.147], [-11.308, 11.995, 16.589], [-16.24, 10.752, 16.308], [-14.432, 8.728, 16.253], [-12.852, 6.374, 16.17], [-15.644, 13.528, 16.198], [-18.759, 10.176, 16.363], [-16.937, 8.006, 16.148], [-15.366, 5.776, 16.437], [-18.178, 13.004, 16.157], [-9.384, 9.604, 15.82], [-19.521, 7.493, 16.393], [-22.42, 14.592, 16.234], [-20.669, 12.313, 16.154], [-14.094, 12.968, 18.584], [-12.314, 10.72, 18.69], [-10.514, 8.53, 18.546], [-8.774, 6.343, 18.591], [-11.574, 13.561, 18.649], [-16.612, 12.366, 18.55], [-14.831, 10.174, 18.629], [-13.029, 7.956, 18.532], [-11.315, 5.776, 18.554], [-19.127, 11.82, 18.551], [-17.343, 9.574, 18.6], [-15.56, 7.435, 18.583], [-18.361, 14.543, 18.586], [-21.633, 11.211, 18.575], [-19.894, 9.09, 18.572], [-18.079, 6.868, 18.58], [-20.913, 13.94, 18.595], [-14.349, 14.466, 20.85], [-12.584, 12.269, 20.85], [-10.819, 10.071, 20.85], [-9.054, 7.874, 20.85], [-7.289, 5.677, 20.85], [-16.881, 13.916, 20.85], [-15.116, 11.719, 20.85], [-13.351, 9.522, 20.85], [-11.586, 7.325, 20.85], [-19.413, 13.367, 20.85], [-17.648, 11.17, 20.85], [-15.883, 8.973, 20.85], [-14.118, 6.776, 20.85], [-21.945, 12.818, 20.85], [-20.18, 10.621, 20.85], [-18.415, 8.424, 20.85], [-16.65, 6.226, 20.85], [-13.684, 11.17, 23.097], [-11.919, 8.973, 23.097], [-10.154, 6.776, 23.097], [-12.917, 13.916, 23.097], [-11.152, 11.719, 23.097], [-16.216, 10.621, 23.097], [-14.451, 8.424, 23.097], [-12.686, 6.226, 23.097], [-15.449, 13.367, 23.097], [-18.748, 10.071, 23.097], [-16.983, 7.874, 23.097], [-15.218, 5.677, 23.097], [-17.981, 12.818, 23.097], [-9.387, 9.522, 23.097], [-19.515, 7.325, 23.097], [-22.278, 14.466, 23.097], [-20.513, 12.269, 23.097]]}, "structure_relaxed_by_DFT": {"cell_angstrom": [[-4.528, 9.338, 0.0], [-11.893, 0.0, 0.0], [0.0, 0.0, 28.597]], "elements": ["N", "N", "N", "N", "Ta", "Ta", "Ta", "Ta", "Ta", "Ta", "Ta", "Ta", "N", "N", "N", "N", "Ta", "Ta", "Ta", "Ta", "N", "N", "N", "N", "N", "N", "N", "N", "Ta", "Ta", "Ta", "Ta", "Ta", "Ta", "Ta", "Ta", "N", "N", "N", "N", "Ta", "Ta", "Ta", "Ta", "N", "N", "N", "N", "N", "N", "N", "N", "Ta", "Ta", "Ta", "Ta", "Ta", "Ta", "Ta", "Ta", "N", "N", "N", "N", "Ta", "Ta", "Ta", "Ta", "N", "N", "N", "N", "N", "N", "N", "N", "Ta", "Ta", "Ta", "Ta", "Ta", "Ta", "Ta", "Ta", "N", "N", "N", "N", "Ta", "Ta", "Ta", "Ta", "N", "N", "N", "N", "Pd", "Pd", "Pd", "Pd", "Pd", "Pd", "Pd", "Pd", "Pd", "Pd", "Pd", "Pd", "Pd", "Pd", "Pd", "Pd", "Pd", "Pd", "Pd", "Pd", "Pd", "Pd", "Pd", "Pd", "Pd", "Pd", "Pd", "Pd", "Pd", "Pd", "Pd", "Pd", "Pd", "Pd", "Pd", "Pd", "Pd", "Pd", "Pd", "Pd", "Pd", "Pd", "Pd", "Pd", "Pd", "Pd", "Pd", "Pd", "Pd", "Pd", "Pd", "Pd", "Pd", "Pd", "Pd", "Pd", "Pd", "Pd", "Pd", "Pd", "Pd", "Pd", "Pd", "Pd", "Pd", "Pd", "Pd", "Pd"], "positions_angstrom": [[-6.091, 1.719, 5.5], [-12.038, 1.719, 5.5], [-8.355, 6.388, 5.5], [-14.302, 6.388, 5.5], [-2.03, 1.857, 6.058], [-7.976, 1.857, 6.058], [-4.294, 6.526, 6.058], [-10.24, 6.526, 6.058], [-5.187, 3.248, 6.386], [-11.133, 3.248, 6.386], [-7.451, 7.917, 6.386], [-13.397, 7.917, 6.386], [-3.667, 0.445, 6.328], [-9.614, 0.445, 6.328], [-5.931, 5.114, 6.328], [-11.878, 5.114, 6.328], [-5.731, 0.069, 6.712], [-11.678, 0.069, 6.712], [-7.995, 4.738, 6.712], [-13.942, 4.738, 6.712], [-3.363, 3.021, 7.314], [-9.309, 3.021, 7.314], [-5.627, 7.69, 7.314], [-11.573, 7.69, 7.314], [-1.449, 1.048, 7.854], [-7.396, 1.048, 7.854], [-3.713, 5.717, 7.854], [-9.66, 5.717, 7.854], [-3.547, 1.164, 8.384], [-9.494, 1.164, 8.384], [-5.811, 5.833, 8.384], [-11.758, 5.833, 8.384], [-6.516, 2.621, 8.793], [-12.463, 2.621, 8.793], [-8.78, 7.29, 8.793], [-14.727, 7.29, 8.793], [-7.413, 4.442, 8.791], [-13.36, 4.442, 8.791], [-9.677, 9.111, 8.791], [-15.624, 9.111, 8.791], [-3.542, 4.046, 9.193], [-9.488, 4.046, 9.193], [-5.806, 8.715, 9.193], [-11.752, 8.715, 9.193], [-4.741, 2.336, 9.752], [-10.688, 2.336, 9.752], [-7.005, 7.005, 9.752], [-12.952, 7.005, 9.752], [-2.874, 0.369, 10.27], [-8.822, 0.37, 10.283], [-5.135, 5.037, 10.28], [-11.081, 5.042, 10.28], [-4.966, 0.48, 10.836], [-10.914, 0.48, 10.85], [-7.223, 5.142, 10.846], [-13.167, 5.15, 10.841], [-1.989, 1.924, 11.23], [-7.934, 1.912, 11.249], [-4.247, 6.594, 11.234], [-10.196, 6.588, 11.242], [-2.877, 3.749, 11.228], [-8.821, 3.734, 11.216], [-5.146, 8.418, 11.228], [-11.093, 8.411, 11.224], [-4.978, 3.366, 11.641], [-10.921, 3.361, 11.632], [-7.245, 8.025, 11.617], [-13.19, 8.029, 11.629], [-6.155, 1.643, 12.202], [-12.108, 1.654, 12.19], [-8.416, 6.308, 12.184], [-14.357, 6.316, 12.172], [-6.553, 4.389, 12.785], [-12.484, 4.414, 12.764], [-8.815, 9.041, 12.703], [-14.779, 9.058, 12.771], [-2.735, 4.435, 13.28], [-8.712, 4.43, 13.272], [-5.049, 9.104, 13.301], [-10.978, 9.09, 13.298], [-3.404, 1.292, 13.689], [-9.342, 1.291, 13.779], [-5.617, 5.99, 13.717], [-11.558, 5.967, 13.772], [-4.29, 3.075, 13.61], [-10.246, 3.055, 13.576], [-6.59, 7.732, 13.568], [-12.517, 7.723, 13.567], [-6.352, 2.686, 14.12], [-12.324, 2.72, 14.089], [-8.648, 7.39, 14.088], [-14.58, 7.383, 14.094], [-1.586, 1.07, 14.414], [-7.493, 1.033, 14.464], [-3.774, 5.723, 14.411], [-9.706, 5.709, 14.495], [-13.821, 11.439, 16.34], [-11.949, 9.353, 16.248], [-10.318, 7.096, 16.235], [-13.082, 14.122, 16.069], [-11.346, 12.039, 16.54], [-16.247, 10.72, 16.235], [-14.448, 8.723, 16.194], [-12.855, 6.385, 16.128], [-15.662, 13.535, 16.117], [-18.804, 10.232, 16.295], [-16.973, 8.018, 16.016], [-15.371, 5.804, 16.38], [-18.198, 13.039, 16.075], [-9.425, 9.643, 15.707], [-19.55, 7.573, 16.377], [-22.444, 14.63, 16.15], [-20.699, 12.367, 16.066], [-14.107, 12.978, 18.501], [-12.322, 10.697, 18.609], [-10.525, 8.545, 18.456], [-8.791, 6.347, 18.504], [-11.597, 13.587, 18.564], [-16.621, 12.351, 18.451], [-14.841, 10.17, 18.552], [-13.042, 7.955, 18.445], [-11.325, 5.776, 18.465], [-19.147, 11.825, 18.47], [-17.36, 9.583, 18.512], [-15.574, 7.436, 18.507], [-18.373, 14.54, 18.512], [-21.655, 11.221, 18.471], [-19.913, 9.12, 18.507], [-18.085, 6.867, 18.496], [-20.928, 13.936, 18.513], [-14.35, 14.431, 20.75], [-12.585, 12.234, 20.75], [-10.82, 10.037, 20.75], [-9.055, 7.84, 20.75], [-7.29, 5.642, 20.75], [-16.882, 13.882, 20.75], [-15.117, 11.685, 20.75], [-13.352, 9.487, 20.75], [-11.587, 7.29, 20.75], [-19.414, 13.332, 20.75], [-17.649, 11.135, 20.75], [-15.884, 8.938, 20.75], [-14.119, 6.741, 20.75], [-21.946, 12.783, 20.75], [-20.181, 10.586, 20.75], [-18.416, 8.389, 20.75], [-16.651, 6.192, 20.75], [-13.685, 11.135, 22.996], [-11.92, 8.938, 22.996], [-10.155, 6.741, 22.996], [-12.918, 13.882, 22.996], [-11.153, 11.685, 22.996], [-16.217, 10.586, 22.996], [-14.452, 8.389, 22.996], [-12.687, 6.192, 22.996], [-15.45, 13.332, 22.996], [-18.748, 10.037, 22.996], [-16.984, 7.84, 22.996], [-15.218, 5.642, 22.996], [-17.982, 12.783, 22.996], [-9.388, 9.487, 22.996], [-19.516, 7.29, 22.996], [-22.279, 14.431, 22.996], [-20.514, 12.234, 22.996]]}, "notes_on_the_results": {"warnings": ["By PET-MAD's energies of known phases, these two would react, by 0.05 eV an atom. This is their contact before any new phase has grown."]}, "run_times": ["search of a film's placings with PET-MAD (164 atoms): 98 s on 16 vCPUs (AMD EPYC).", "r²SCAN+rVV10 relaxation of a slab, 5 runs (68 to 164 atoms): 52 to 666 s each on 16 vCPUs (AMD EPYC, Intel Xeon)."]}